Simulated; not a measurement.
{"film": "amorphous In–Ga–Zn oxide (In:Ga:Zn = 1:3:2)", "defect": "an oxygen vacancy", "series": "Oxygen vacancies in amorphous In–Ga–Zn oxide (In:Ga:Zn = 1:3:2), from site to site", "method": "Plane-wave PAW DFT in our DFT code, at the one k-point (¼, ¼, ¼) and at the film's own fixed lattice. r²SCAN found the structures, with the middle of a smooth cutoff at 330 eV in the searches and then at 540 eV. HSE06, DD-PBE0 and HISS are single points at those structures, at 510 eV. DD-PBE0 has 1/ε∞ = 0.294 of exact exchange, by the film's calculated ε∞, and HISS is a double range-separated hybrid. An even number of electrons was relaxed without spin, and then tested for a lower magnetic state in r²SCAN, but in the hybrids only at saddles with a narrow gap. \"HSE06, relaxed\" is no single point, but has each structure converged again in HSE06. At each charge DFT relaxed starting structures about the site, and for a full shell that stayed there a learned potential proposed more. The lowest form at the site was taken, which needn't be the lowest in the cell. Where hops were searched, it then settled, step by step, into any lower minimum that it reaches with its electrons kept, either over less than 0.2 eV or, if that minimum is no hop away, by a way no higher than its lowest hop. Values are for the settled form unless they say otherwise. A vacancy lies at that O site of the perfect film which is left over when all O are matched to those by the least movement, so it can move while trapped electrons stay on some of the same metals. An ionised one often settles at another site, and its main level then includes that move. Annealing, which wasn't done, would let an ionised one find lower sites and the glass close up further about it, and so raise its levels. A formation energy has the Fermi level at the conduction edge, counts O from ½O₂ and H from ½H₂ at rest, and has Kumagai and Oba's correction for a charge's images. A level (q/q′) is the Fermi level at which those charges tie. Levels are counted from the same method's conduction edge in the perfect cell, with its atoms at rest, so a negative one is in the gap and a positive one in the band. That edge is at Γ, from a 2×2×2 mesh. Electrons that spread over more than a quarter of the atoms are the band's, and give no value. Atoms' shares and charges, lengths and harmonic wavenumbers are r²SCAN's. A free energy adds the ideal gas and three modes for each atom that comes or goes, and no other change in the film's vibrations or edges. To see whether the glass itself had relaxed, each full shell's form was undone, with any missing O put back in the best of up to 25 holes. A form one hop away wasn't, and may include such a gain. It's the end of one of the lowest few hops, and others may end lower. In, Ga and Zn count as bonded to O within 2.65, 2.35 and 2.5 Å, and to H within 2.45, 2.2 and 2.25. A bond to O is broken or made if it passes that by 0.15 Å on both sides. Coordinates are in Å from the O, the vacant site, the H or the middle of two H.", "film's_making": "The film is modelled by 8 cubic, periodic and stoichiometric cells of 168 atoms, with no surface and no hydrogen of their own. A learned potential cooled each from a melt, at 10 K/ps from 1,900 to 700 K, at no pressure. r²SCAN relaxed the cells to zero pressure, though a cube keeps a shear stress of about 1 GPa, and aged them: it put a vacancy (neutral, and +2) or a proton at each O, or a hydride beside each metal atom, relaxed, undid that and relaxed again, and kept any form that was over 0.04 eV lower with no O–O or metal–metal bond. A wider search can still find lower ones. A sputtered or ALD film isn't made so, and its structure may differ.", "known_errors": "At 34 sites r²SCAN's search was repeated with twice the effort and another seed. Of their 60 forms, 49 kept their energy within 0.05 eV. Seven came out lower, by up to 0.4 eV (about 30% of r²SCAN's gap), and four higher, by up to 0.75. Forms in five compositions were relaxed again in cells eight times as large, in r²SCAN at the lower cutoff and with no new search. Some bare vacancies then gave their electrons to the band, and fell by 0.4 to 1.5 eV (30% of r²SCAN's gap or more), so the small cell can hold forms that a film wouldn't. They were all three neutral ones whose filled level lay within 0.3 eV of the conduction edge, three of 13 from there to 0.7, and seven of nine at +1 within 0.6, but none of 13 deeper forms. With electrons kept at the defect, 39 levels moved by 0.05 eV (root mean square; 4% of that gap), and 81 formation energies by 0.06, but 20 others, in which more than five atoms move over 0.5 Å, by 0.18 (15%). At the same structures, 16 r²SCAN levels differed in VASP by 0.04 eV, and 40 formation energies by 0.07 (root mean squares; 3 and 5% of the gap). From each method's conduction edge, 29 levels lay on average 0.57 eV higher in r²SCAN than in the RPA with G₀W₀'s edge, and 0.40 higher in HSE06 (19 and 14% of G₀W₀'s gap). DD-PBE0's and HISS's differed from the RPA's by 2 and 5% of it (root mean squares), though their gaps are 17% wider. Where the ionised vacancy barely stays at its site, how far it settles depends on the search. ", "lab_check": "We found no measured thermodynamic level or formation energy of this defect in an amorphous film, so those and their trends with composition are unchecked. In crystalline ZnO, each method makes the vacancy deep, with no stable +1 charge, as is observed. Its filled level's depth there was 32% (1.0 eV) less than its absorption peak's energy in HSE06, which misses our bar of 0.8 eV, and 9 to 11% less in DD-PBE0 and HISS. With no bar set, 53 neutral vacancies' filled levels in amorphous InGaZnO₄ were compared with the mean optical depths of states in two sorts of transistor, which were put down to vacancies only by comparison with DFT. On average HSE06's were 17 and 31% too shallow, DD-PBE0's 36 and 13% too deep, and HISS's within 15%. HSE06's gap of amorphous InGaZnO₄ is 21% under measured ones, and DD-PBE0's and HISS's are 8 to 9% over.", "cell": {"atoms": "In12 Ga36 Zn24 O96", "side_Å": 12.84, "film's_density_g/cm³": 5.48}, "site": "cell 8, site 142 (Ga3), an O that was chosen at random, apart from its cell's others", "that_O_in_the_perfect_film": {"its_metals_(and_how_many_O_each_has)": "Ga at 1.85 Å (4 O), Ga at 1.87 Å (4 O), Ga at 1.89 Å (4 O)", "Bader_charge_e": -1.33, "electron's_potential_energy_over_the_mean_at_O_eV": -1.08, "atoms_within_3.5_Å_xyz": "O 0.00 0.00 0.00; Ga -1.00 1.06 1.14; Ga 1.86 -0.02 0.19; Ga -0.55 -1.33 -1.22; O 0.34 -0.69 -2.71; O 2.42 -1.71 0.45; O -0.35 0.94 2.83; O -2.34 -1.13 -1.51; O -2.79 0.73 0.92; O -0.85 2.84 0.63; O -1.39 -1.67 2.15; O 2.46 1.03 1.56; O -0.23 -3.02 -0.66; O 2.79 1.00 -1.03; Ga -1.16 2.88 -1.24; Ga -3.23 0.38 -0.83; O 0.39 2.67 -2.09; Ga -0.27 -0.90 3.33"}, "cell's_gap_eV": {"r²SCAN": 1.59, "HSE06": 2.72, "DD-PBE0": 3.86, "HISS": 3.68, "HSE06, relaxed": 2.79}, "calculated_static_permittivity_in_the_correction": 11.3, "charges": [{"charge": "+2", "starting_structures": "30, of which 12 went to another place or bonding", "film's_change": {"furthest_move": "O by 1.70 Å", "move_over_0.5_Å": "7 O, 3 Zn and 4 Ga", "bonds_broken": "1 In–O, 1 Ga–O and 6 Zn–O", "bonds_made": "5 Ga–O and 5 Zn–O"}, "atoms_within_3.5_Å_xyz": "O 0.76 -0.16 -1.39; O -1.76 -0.24 -0.02; Ga -0.63 -1.32 -1.15; Ga 2.08 -0.09 -0.06; Ga -1.63 0.89 1.45; O -0.26 0.88 2.71; O -1.30 2.51 0.57; O 2.49 1.01 1.42; O 2.53 -1.73 0.51; O -0.35 -3.04 -0.68; O -1.38 -1.70 2.35; Ga -2.95 0.23 -1.35; Ga -1.24 2.79 -1.25; O -2.04 -1.15 -2.42; O 3.14 1.04 -1.10", "formation_energy_eV": {"r²SCAN": 3.81, "HSE06": 4.05, "DD-PBE0": 5.03, "HISS": 5.08, "HSE06, relaxed": 4.08}, "of_which_the_images'_correction_in_r²SCAN_eV": 0.32, "a_lower_form_one_hop_away": {"hop": "the vacancy moves", "barrier_in_r²SCAN_eV": 0.59, "formation_energy_eV": {"r²SCAN": 3.23, "HSE06": 3.44, "DD-PBE0": 4.42, "HISS": 4.4, "HSE06, relaxed": 3.48}}}, {"charge": "+1", "starting_structures": "6, of which 2 gave electrons to the conduction band and 2 trapped their charge elsewhere in the film", "trapped_electrons": {"of_the_highest_filled_level": "Ga with 3 O has 25% (and gains 0.44 e), Ga with 4 O has 14% (and gains 0.26 e)", "closest_of_those_metals": "Ga–Ga at 2.73 Å, against 3.20 in the perfect film"}, "has_settled_at_another_O_site": {"its_metals_(and_how_many_O_each_has)": "Ga at 1.83 Å (4 O), Ga at 1.84 Å (4 O), Ga at 1.92 Å (4 O)", "Bader_charge_e": -1.31, "electron's_potential_energy_over_the_mean_at_O_eV": -0.7}, "from_the_chosen_site_Å": 3.03, "film's_change": {"furthest_move": "O by 1.80 Å", "move_over_0.5_Å": "4 O, 1 Zn and 3 Ga", "bonds_broken": "1 In–O, 1 Ga–O and 3 Zn–O", "bonds_made": "4 Ga–O and 3 Zn–O"}, "trapped_electrons'_Kohn–Sham_level_eV": {"r²SCAN": -1.36, "HSE06": -2.09, "DD-PBE0": -3.15, "HISS": -2.82, "HSE06, relaxed": -2.06}, "formation_energy_eV": {"r²SCAN": 5.04, "HSE06": 5.2, "DD-PBE0": 5.79, "HISS": 6.14, "HSE06, relaxed": 5.21}, "of_which_the_images'_correction_in_r²SCAN_eV": 0.12}, {"charge": "0", "starting_structures": "27", "trapped_electrons": {"of_the_highest_filled_level": "Ga with 3 O has 21% (and gains 0.66 e), Ga with 3 O has 17% (and gains 0.55 e)", "closest_of_those_metals": "Ga–Ga at 2.39 Å, against 3.20 in the perfect film"}, "has_settled_at_another_O_site": {"its_metals_(and_how_many_O_each_has)": "Ga at 1.83 Å (4 O), Ga at 1.84 Å (4 O), Ga at 1.92 Å (4 O)", "Bader_charge_e": -1.31, "electron's_potential_energy_over_the_mean_at_O_eV": -0.7}, "from_the_chosen_site_Å": 3.03, "film's_change": {"furthest_move": "O by 1.80 Å", "move_over_0.5_Å": "7 O, 3 Ga and 1 Zn", "bonds_broken": "1 In–O, 2 Ga–O and 3 Zn–O", "bonds_made": "6 Ga–O and 3 Zn–O"}, "atoms_within_3.5_Å_xyz": "Ga -0.56 -0.57 -1.39; O 1.19 -1.01 -0.91; O -1.51 -1.59 -0.02; O -0.04 1.06 -2.20; Ga 2.52 0.13 -0.07; O -0.53 -0.20 2.47; Zn -0.40 -2.02 1.57; Ga -1.22 1.44 1.84; O -1.24 2.38 0.24; O 1.96 1.92 -0.27; O 2.48 0.09 1.82; Ga 1.53 2.01 -2.09; O -1.84 -0.88 -2.64; O 1.41 -2.63 1.59; O 0.66 2.48 2.23", "trapped_electrons'_Kohn–Sham_level_eV": {"r²SCAN": -1.35, "HSE06": -2.1, "DD-PBE0": -3.13, "HISS": -2.78, "HSE06, relaxed": -2.11}, "formation_energy_eV": {"r²SCAN": 4.03, "HSE06": 3.85, "DD-PBE0": 3.94, "HISS": 4.29, "HSE06, relaxed": 3.84}, "formation_energy_at_the_chosen_site,_before_it_settles_eV": {"r²SCAN": 4.45, "HSE06": 4.31, "DD-PBE0": 4.42, "HISS": 4.81}}], "level_(+2/0)_from_the_conduction_edge_eV": {"r²SCAN": 0.11, "HSE06": -0.1, "DD-PBE0": -0.55, "HISS": -0.39, "HSE06, relaxed": -0.12}, "that_level_with_the_lower_forms_one_hop_away_eV": {"r²SCAN": 0.4, "HSE06": 0.2, "DD-PBE0": -0.24, "HISS": -0.05, "HSE06, relaxed": 0.18}, "stable_charge_at_the_conduction_edge,_before_any_hop": {"r²SCAN": "+2", "HSE06": "0", "DD-PBE0": "0", "HISS": "0", "HSE06, relaxed": "0"}, "those_methods_agree_on_it": false, "levels_with_every_charge_at_the_chosen_site_eV": {"(+2/0)": {"r²SCAN": 0.32, "HSE06": 0.13, "DD-PBE0": -0.3, "HISS": -0.13}}, "notes": ["At charge +2, the film doesn't go back once the defect is undone, but in r²SCAN stays 0.65 eV over where it began.", "At charge +1, the program warns of unconfirmed_state in HSE06, DD-PBE0, HISS and relaxed HSE06.", "In HSE06 and relaxed HSE06, the other charge is the stable one after that hop."], "note_on_the_runs": "A run of rough relaxations has up to four, with the time of all and the steps of the longest.", "run_times": ["rough r²SCAN relaxations of a search, in our DFT code, 9 runs (167 to 168 atoms): 57 to 573 s each on 8 vCPUs (AMD EPYC, Intel Xeon).", "relaxations with a learned potential, and not DFT, 2 runs (167 atoms): 5 to 8 s each on one shared H100.", "rough r²SCAN relaxations of a search, in our DFT code, 38 runs (167 to 168 atoms): 83 to 1,814 s each on 4 vCPUs (AMD EPYC, AMD EPYC 9755, Intel Xeon).", "r²SCAN relaxation and single point, in our DFT code, 3 runs (167 to 168 atoms): 193 to 303 s each on 8 vCPUs (AMD EPYC, Intel Xeon).", "single points in HSE06, DD-PBE0, HISS, with the search for lower states, in our DFT code, 4 runs (167 atoms): 38 to 176 s each on one H100.", "HSE06 relaxation and single point, in our DFT code, 4 runs (167 atoms): 21 to 94 s each on one H100.", "rough r²SCAN relaxations of a search, in our DFT code, 4 runs (167 atoms): 12 to 19 s each on one H100.", "r²SCAN relaxation and single point, in our DFT code, 4 runs (167 to 168 atoms): 12 to 22 s each on one H100.", "the molecule O₂ in each method, in our DFT code (2 atoms): 68 s on one H200.", "r²SCAN force constants by finite differences, in our DFT code (168 atoms): 223 s on 8 vCPUs (AMD EPYC).", "single points in HSE06, DD-PBE0, HISS, with the search for lower states, in our DFT code (168 atoms): 42 s on one H200.", "HSE06 relaxation and single point, in our DFT code (168 atoms): 28 s on one H200.", "single points in r²SCAN, HSE06, DD-PBE0, HISS, with the search for lower states, in our DFT code (168 atoms): 141 s on one H200.", "single points in HSE06, with the search for lower states, in our DFT code (168 atoms): 35 s on one H200."]}